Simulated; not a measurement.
{"property": "binding energies and charge levels of a defect pair", "host": "silicon", "formula": "Si", "space_group": "Fd-3m", "defect": "S on a site of Si next to an interstitial F", "symbol": "S_Si–F_i", "method": "The defects' values and the gaps are calculated by DFT, and not measured. The main ones are the hybrid HSE06's, with r²SCAN's beside them where those were obtained. The program is the DFT code, a plane-wave PAW code, at 420 eV, with one mean-value k-point in each supercell. In every functional the cell is held at r²SCAN's lattice, and the host's sites and the distances between them are r²SCAN's. At each charge r²SCAN relaxed many starts in the small cell (sites, bonds made or broken, spins and random moves), and the best of those in the main cell. HSE06 then relaxed the best few at the charges that might be stable, with further starts where a carrier might settle on one atom. In the main cell the lowest states' energies add r²SCAN's change from that k-point to a 2×2×2 mesh. Charged cells have Kumagai and Oba's correction (Phys. Rev. B 89, 195205), by our own code, with the static permittivity. Band edges are the perfect crystal's in the same functional, a hybrid's from a coarse mesh plus r²SCAN's change to a fine one, and they aren't shifted to the measured gap. As a check of the size, r²SCAN's lowest structures were relaxed again in the large cell. There is no spin–orbit coupling, dispersion term or vibrational energy. Each run's spin is collinear and fixed. Open shells with no net spin were tried only on dangling bonds in a covalent crystal, or where some moments had turned over by themselves. Holes on separate anions were mostly tried only with parallel spins, so their net spin is undecided.", "known_error": "Against 60 measured levels of pairs, most of them in Si and none a deep one in an oxide, this method's HSE06 missed by 0.09 eV on average and by at most 0.42, so close levels or spins may be in the wrong order, and 14 of the 60 came out metastable or at or beyond a band's edge. Against 18 measured binding energies HSE06 missed by 0.21 eV on average and by at most 0.74, nearly always binding too strongly. Other functionals' values weren't checked against measurements. Levels in wide-gap oxides and nitrides are probably less sure, since they move with the share of exact exchange. The large cell moved about 95% of r²SCAN's levels and bindings by 0.09 eV or less, though it tends to move a layered host's further. Searching 61 defects again, with three times the random moves, found a lower state in HSE06 for 5 of them, by 0.2 to 0.5 eV, and at 7 of 183 stable charges.", "definitions": "The two parts are nearest neighbours of their kinds of site, and an interstitial lies beside its partner or on an atom beside it. A binding energy is the separate parts' energy less the pair's, so it's positive where they attract. At a fixed charge the parts share it in the cheapest way that their counted states allow, which may leave a hole (h⁺) or an electron (e⁻) to the crystal. At a given Fermi level each has its own stable charge, and electrons come and go at that level. A neutral defect is the lowest of its neutral state and its charged ones with their carriers given to the crystal, at the band's edge or self-trapped. Each charge has the lowest sites, shape and spin that were found for it, so a level may join states on unlike sites. Levels are thermodynamic. Stable charges, structures and unlabelled values are HSE06's. A level at or just beyond an edge is of a localised state, and may lie inside the real gap, above all where HSE06's is too narrow. Another functional's values are for the same charges, from its own valence band, and may lie outside its own gap. They're left out where no such state was obtained in it, or its lowest isn't counted. A state isn't counted if a carrier has over 30% of its weight spread on the far half of the atoms, so shallow, hydrogen-like levels are missing, and such a donor or acceptor shows as charged across the gap. Nor is one in which the host breaks down at an extreme charge, by joining its anions with more holes than the parts bring or by further atoms leaving their sites, though most that have a milder charge's shape do count, as do most pairs with v_O at +2. Such states weren't searched in full. A state's energy is its cell's less the perfect cell's, with its electrons exchanged at the valence band's top and no reservoir for its atoms. Its nearest atoms are in Å from its middle. An atom's moment is the spin in its share of the cell, which can be a neighbour's dangling bond's. A small v is a vacancy.", "notes_with_values_in_HSE06_unless_they_name_another_method": [], "band_gap_eV": {"HSE06": 1.14, "r2SCAN": 0.77}, "binding_energies": {"at_fixed_charge": [{"reaction": "S_Si(0) + F_i(+1) → S_Si–F_i(+1)", "binding_eV": {"HSE06": 1.95, "r2SCAN": 1.75, "r2SCAN_in_the_large_cell": 1.75}}, {"reaction": "S_Si(+1) + F_i(-1) → S_Si–F_i(0)", "binding_eV": {"HSE06": 1.58, "r2SCAN": 1.53, "r2SCAN_in_the_large_cell": 1.58}}], "by_fermi_level_in_HSE06": [{"fermi_level": "the valence band's top", "reaction": "S_Si(+2) + F_i(+1) + 2 e⁻ → S_Si–F_i(+1)", "binding_eV": {"HSE06": 0.51}}, {"fermi_level": "mid-gap", "reaction": "S_Si(+1) + F_i(+1) + e⁻ → S_Si–F_i(+1)", "binding_eV": {"HSE06": 1.62}}, {"fermi_level": "the conduction band's bottom", "reaction": "S_Si(0) + F_i(-1) → S_Si–F_i(0) + e⁻", "binding_eV": {"HSE06": 1.34}}], "between_neutral_defects_in_HSE06": {"binding_eV": {"HSE06": 2.02}, "with_their_carriers_in_the_crystal": ["F_i(+1)"]}}, "stable_charges_in_HSE06": [1, 0], "charge_transition_levels": [{"transition": "(+1/0)", "above_valence_band_eV": {"HSE06": 1.08, "r2SCAN": 0.73, "r2SCAN_in_the_large_cell": 0.71}, "below_conduction_band_in_HSE06_eV": 0.07}], "parts_alone": {"S_Si": {"stable_charges_in_HSE06": [2, 1, 0], "charge_transition_levels": [{"transition": "(+2/+1)", "above_valence_band_eV": {"HSE06": 0.54, "r2SCAN": 0.22, "r2SCAN_in_the_large_cell": 0.22}, "below_conduction_band_in_HSE06_eV": 0.61}, {"transition": "(+1/0)", "above_valence_band_eV": {"HSE06": 0.91, "r2SCAN": 0.58, "r2SCAN_in_the_large_cell": 0.57}, "below_conduction_band_in_HSE06_eV": 0.24}]}, "F_i": {"stable_charges_in_HSE06": [1, -1], "charge_transition_levels": [{"transition": "(+1/-1)", "above_valence_band_eV": {"HSE06": 0.8, "r2SCAN": 0.55, "r2SCAN_in_the_large_cell": 0.56}, "below_conduction_band_in_HSE06_eV": 0.34}]}}, "states": [{"method": "HSE06, with r²SCAN's change to the finer mesh in its energy", "charge": 3, "stable_for_fermi_levels_eV": null, "net_spin_μB": 0, "structure": "One S lies on a 4-fold site of Si, with 4 Si at 2.32 to 2.50 Å and 1 F at 2.81 Å. One F lies between the sites, with 2 Si at 1.71 to 1.83 Å. Those two atoms are 2.81 Å apart. Of the host's other atoms, these have drawn apart: Si–Si from 2.36 to 3.46 Å.", "energy_eV": {"HSE06": -1073.009}, "of_which_Kumagai_Oba_correction_eV": 0.993}, {"method": "HSE06, with r²SCAN's change to the finer mesh in its energy", "charge": 1, "stable_for_fermi_levels_eV": [0.0, 1.08], "net_spin_μB": 0, "structure": "One S lies between the sites, with 3 Si at 2.29 to 2.30 Å and 1 F at 2.47 Å. One F lies between the sites, with 1 Si at 1.61 Å. A 4-fold site of Si is empty, 1.26 Å from the S and 1.21 Å from the F. Those two atoms are 2.47 Å apart.", "energy_eV": {"HSE06": -1074.039}, "of_which_Kumagai_Oba_correction_eV": 0.124, "nearest_atoms": ["S -0.72 0.69 0.74", "F 0.71 -0.66 -0.74", "Si 1.64 -1.64 -1.63", "Si -1.47 -1.35 1.48", "Si 1.32 1.44 1.48", "Si -1.46 1.44 -1.30", "Si -2.82 0.00 2.83", "Si -0.02 2.79 2.83", "Si -2.82 2.79 0.04", "Si 2.85 -0.07 -2.84", "Si 0.05 -2.86 -2.82", "Si 2.83 -2.85 -0.03"], "next_state_found": {"method": "HSE06", "higher_by_eV": {"HSE06": 0.44}, "net_spin_μB": 0, "structure": "One S lies on a 4-fold site of Si, with 3 Si at 2.34 Å. One F lies between the sites, with 1 Si at 1.69 Å. Those two atoms are 4.72 Å apart."}}, {"method": "HSE06, with r²SCAN's change to the finer mesh in its energy", "charge": 0, "stable_for_fermi_levels_eV": [1.08, 1.14], "net_spin_μB": 1, "structure": "One F lies between the sites, with 1 Si at 1.61 Å. One S lies between the sites, with 3 Si at 2.30 to 2.31 Å and 1 F at 2.47 Å. A 4-fold site of Si is empty, 1.26 Å from the F and 1.22 Å from the S. Those two atoms are 2.47 Å apart. No atom near it has a moment of 0.1 μB.", "energy_eV": {"HSE06": -1072.962}, "of_which_Kumagai_Oba_correction_eV": 0, "nearest_atoms": ["F -0.65 -0.86 0.62", "S 0.67 0.79 -0.66", "Si -1.64 -1.60 1.65", "Si 1.45 1.54 1.37", "Si -1.36 1.54 -1.44", "Si 1.44 -1.25 -1.43", "Si -2.88 -2.79 0.08", "Si -0.06 -2.78 2.89", "Si 2.79 2.88 0.01", "Si 0.00 2.88 -2.78", "Si 2.79 0.10 -2.78", "Si -2.81 0.03 2.82"], "next_state_found": {"method": "HSE06", "higher_by_eV": {"HSE06": 0.43}, "net_spin_μB": 1, "structure": "One S lies on a 4-fold site of Si, with 3 Si at 2.32 to 2.38 Å. One F lies between the sites, with 1 Si at 1.70 Å. Those two atoms are 4.71 Å apart. Its largest moments, in μB, are 0.12 on Si and 0.12 on Si."}}, {"method": "HSE06", "charge": -1, "stable_for_fermi_levels_eV": null, "net_spin_μB": 0, "structure": "One Si lies between the sites, with 1 S at 2.22 Å, 3 Si at 2.42 to 2.43 Å and 1 F at 2.55 Å. One S lies 0.98 Å from a 4-fold site of Si, with 3 Si at 2.22 to 2.30 Å. One F lies between the sites, with 1 Si at 1.64 Å. A 4-fold site of Si is empty, 1.33 Å from the Si, 2.29 Å from the S and 1.22 Å from the F.", "energy_eV": {"HSE06": -1071.27}, "of_which_Kumagai_Oba_correction_eV": 0.052}], "search": {"charges_tried": [-3, -2, -1, 0, 1, 2, 3], "r2SCAN_relaxations_in_the_small_cell": 506, "r2SCAN_relaxations_in_the_main_cell": 38, "HSE06_relaxations": 9}, "host_crystal": {"lattice": "relaxed in r²SCAN", "primitive_cell_Å": ["0.0000 2.7221 -2.7221", "-2.7221 -2.7221 0.0000", "0.0000 2.7221 2.7221"], "atoms_Å": ["Si -2.0415 0.6805 -2.0416", "Si -0.6805 2.0416 2.0416"], "static_permittivity_in_r2SCAN_xx_yy_zz": [11.7, 11.7, 11.7], "supercells": {"small": {"atoms": 64, "nearest_image_Å": 10.9}, "main": {"atoms": 216, "nearest_image_Å": 16.3, "matrix": [[-3, -6, -3], [-3, 0, 3], [-3, 0, -3]], "k_point": [0.23, -0.23, -0.25]}, "large": {"atoms": 512, "nearest_image_Å": 21.8}}}, "run_times": ["search of many r²SCAN relaxations, four at a time, in the small cell, 11 runs (64 to 65 atoms): 615 to 1,793 s each on 16 vCPUs (AMD EPYC).", "r²SCAN relaxation, in the main cell, 39 runs: 70 to 865 s each on 8 vCPUs (AMD EPYC).", "HSE06 band edges, in the primitive cell (2 atoms): 7 s on 32 vCPUs (AMD EPYC).", "r²SCAN band edges, in the primitive cell, 2 runs (2 atoms): 6 to 14 s each on 32 vCPUs (AMD EPYC).", "HSE06 relaxation, in the main cell, 10 runs: 7 to 18 s each on one H100.", "r²SCAN single point, in the main cell on 2×2×2 k-points, 12 runs: 87 to 262 s each on 16 vCPUs (AMD EPYC).", "r²SCAN single point, in the main cell, 4 runs: 62 to 142 s each on 8 vCPUs (AMD EPYC).", "r²SCAN relaxation, in the large cell: 113 s on 32 vCPUs (AMD EPYC).", "r²SCAN relaxation, in the large cell, 3 runs: 12 to 21 s each on one H100."]}